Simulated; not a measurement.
{"formula": "SrCo2As2", "space_group": "I4/mmm", "property": "orbital make-up of the electronic states", "method": {"name": "r²SCAN, with Löwdin's projections of the states", "program": "our DFT code", "known_error": "In our tests on 61 crystals, our DFT code and VASP agreed within 0.05 eV on a centre and 1 point on a share nine times in ten, but another choice of orbitals often changes a share by 10 to 60% of itself, and typically moves a centre by 0.1 eV, or by 0.3 for an early metal's d and 0.7 for a metal's p."}, "notes": ["Our DFT code projects the states on free atoms' orbitals, made orthogonal by Löwdin's method, and our own script averages over energy, so counts and shares are approximate.", "A shell's centre is the mean energy of the middle 80% of its filled states, over all its element's atoms, and its marks are the means around their 10% and 90% points. Its count includes its share of the bonds, so a formally empty shell has one too.", "Energies are from the Fermi level, and states are counted down to −12 eV, or −17 for As 4s and As 4p. A shell may have gaps between its marks, so its centre is a mean and needn't be a level. Weight in a distant band can pull a mark far out, and the centre too.", "Densities of states are of both spins, and are converged to about 5%, except beside narrow peaks and in dips. Those at the Fermi level are averaged over about 0.1 eV, so beside a steep edge they take in its tail.", "The rest of the states lies in shells that aren't named, such as most elements' outer s, or in no orbital, as between the atoms. Most metals' empty p shells aren't projected on, so their neighbours' counts and shares take in part of that weight.", "The empty d shell of Sr is projected on for the shares, and not for the counts.", "The d shell of Sr is wide enough to take in part of the neighbours' states, so its weight at the Fermi level can be too high.", "The remaining notes are on the crystal's structure and ground state.", "r²SCAN can give a metal moments that are too large, or that the real one lacks, and can choose the wrong order."], "caution": "The crystal's structure or ground state is in some doubt; see the notes after the results.", "values": {"filled_shells": {"Co 3d": {"electrons_per_atom": 7.9, "centre_eV": -2.17, "lower_mark_eV": -4.2, "upper_mark_eV": -0.7}, "As 4s": {"electrons_per_atom": 1.7, "centre_eV": -11.88, "lower_mark_eV": -12.7, "upper_mark_eV": -8.1}, "As 4p": {"electrons_per_atom": 4.1, "centre_eV": -4.06, "lower_mark_eV": -5.7, "upper_mark_eV": -1.5}}, "states_at_the_fermi_level_per_eV_per_atom": 0.51, "mean_states_per_eV_per_atom_in_ranges_from_the_fermi_level": {"−1.5 to 0 eV": 0.94, "−0.3 to 0 eV": 0.58, "0 to 0.3 eV": 0.53, "0 to 1.5 eV": 0.66}, "shares_at_the_fermi_level_percent": {"Co 3d": 56, "As 4p": 23, "Sr 4d": 13, "As 4s": 2, "the rest": 7}, "states_at_the_fermi_level_per_eV_per_atom_of_its_element": {"Sr 4d": 0.33, "Co 3d": 0.71, "As 4s": 0.021, "As 4p": 0.29}}, "structure": {"cell": {"a": 3.934, "c": 11.778}, "sites": [["Sr", "2a", 0, 0, 0], ["Co", "4d", 0, 0.5, 0.25], ["As", "4e", 0, 0, 0.3543]], "relaxed_in": "r²SCAN", "starting_structure": "a calculated one from the Materials Project"}, "ground_state": {"method": "r²SCAN", "program": "our DFT code", "energy_above_hull_meV_per_atom": 0, "magnetic_order": "antiferromagnetic"}, "notes_on_the_results": {"notes": ["Within 1.5 eV of the Fermi level the density of states, per eV and atom and averaged over about 0.1 eV, is highest (2.03) at −1.40 eV. It stays above half of that from −1.88 to −1.23 eV. Within 1.5 eV of the Fermi level it is lowest (0.37) at the upper end of that range.", "The remaining notes are on the crystal's structure and ground state.", "In its magnetic order, a distortion strains the crystal by up to 1.5%, which is averaged out in the structure that is given."]}, "run_times": {"this_property": ["Our DFT code, r²SCAN single point with density of states, 2 runs (10 atoms, 7×7×7 k-mesh, 2,028-point k-mesh for the density of states, spin-polarised): 1.9 to 2.3 min each on 16 vCPUs.", "Of these, the runs added for the analysis of the shells used 36 vCPU-minutes.", "Of these, the runs added for the analysis of the Fermi level used 30 vCPU-minutes."]}}